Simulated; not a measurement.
{"formula": "HoRuGe", "space_group": "Pnma", "property": "optical response and colour of a metal", "method": {"name": "r²SCAN", "program": "our DFT code", "known_error": "In our tests on 21 metals, its reflectance near 633 nm missed the measured one by 4 percentage points in the median, but by 19 to 28 in copper, TiN and AuAl₂, and in an earlier test by 38 in VN."}, "notes": ["The spectrum is that of independent particles, without local fields or spin–orbit coupling. The free electrons' damping isn't calculated, but taken as 0.1 eV. The transitions between bands are smeared by 0.1 eV, and their lifetimes, which would smooth peaks and dips, are left out.", "A reflectance is a flat surface's at normal incidence, and the colour is that of its mirror reflection in daylight. They and ε are means over polarisations. The film is free-standing and has that mean ε, and the sunlight is AM1.5G. The sphere is far smaller than the wavelength, and a value for a range is a mean over photon energy.", "The 4f electrons of Ho are held in the core, so every transition from or to them is missing.", "The lowest plasmon is taken as the first energy at which ε₁ rises through zero with an ε₂ under 2, or under 5 if that zero is sharp. The strongest peak of energy loss can lie far higher. Over 8 eV ε₁ often grazes zero, so the plasmon can be many eV wide, and another zero could have counted. Its energy hasn't been tested against measurement.", "The remaining notes are on the crystal's structure and ground state.", "A real form can lie above another if it is made at high pressure or temperature. DFT can also misrank two forms, as r²SCAN puts rutile above anatase, and hcp Co above bcc.", "Ho is calculated as trivalent, with its 4f electrons held in the core, so their moment and levels are left out. Its PAW file is pslibrary's, regenerated with an added f projector that was set by agreement with VASP."], "caution": "The crystal's structure or ground state is in some doubt; see the notes after the results.", "values": {"unscreened_plasma_energy_of_free_electrons_eV": 3.0, "least_unscreened_plasma_energy_over_polarisations_eV": 2.12, "polarisation_of_plasmon_and_onset": "along b", "lowest_plasmon_eV": 17.12, "interband_onset_eV": null, "reflectance_percent": {"450 nm": 46, "550 nm": 46, "633 nm": 49, "650 nm": 50}, "permittivity_at_633_nm": {"ε1": 2.2, "ε2": 17}, "interband_ε2": {"0.5 eV": 44, "0.75 eV": 28, "1 eV": 23, "1.25 eV": 26, "1.5 eV": 22, "2 eV": 16, "3 eV": 14, "5 eV": 9.7}, "colour_CIELAB": {"L*": 74, "a*": 2, "b*": 1, "C*": 2}, "sunlight_absorbed_by_an_opaque_piece_percent": 49, "daylight_through_a_10_nm_film_percent": 28, "width_of_hyperbolic_range_eV": 0.0, "absorption_of_a_small_sphere_in_water_um2_per_um3": {"400 to 700 nm": 14, "700 to 1350 nm": 5.4}, "mean_interband_ε2_from_800_to_2500_nm": 27}, "structure": {"cell": {"a": 6.987, "b": 4.396, "c": 7.16}, "sites": [["Ho", "4c", 0.0151, 0.25, 0.1923], ["Ru", "4c", 0.3459, 0.25, 0.9363], ["Ge", "4c", 0.2026, 0.25, 0.6062]], "relaxed_in": "r²SCAN", "starting_structure": "a calculated one from the Materials Project"}, "ground_state": {"method": "r²SCAN", "program": "our DFT code", "energy_above_hull_meV_per_atom": 49, "magnetic_order_without_4f_moments": "none"}, "notes_on_the_results": {"notes": ["The free electrons' plasma energy is 3.00 eV (2.1 along a, 3.7 along b and 2.9 along c). The plasmon is given for light polarised along b, where the crystal conducts best. That polarisation's ε₁ first rises through zero at 1.02 eV, but with an ε₂ of 18 that is too damped to count as a plasmon. The lowest zero that is sharp, or has little loss, is the plasmon at 17.12 eV.", "For light polarised along b, the ε₂ of the transitions between bands is already over 1 at 0.3 eV, the lowest energy that is looked at, so no onset is given. A clear window, in which it stays under 1 just above the plasmon, is looked for only where the plasmon lies under 5 eV.", "At 633 nm, by axis, ε is 1.2 + 13i along a, 5.6 + 18i along b and −0.18 + 20i along c. Depending on the polarisation, it reflects 45% along a, 48% along b and 54% along c, a contrast of 9 points.", "The absorption of a small sphere of it in water has no strong, clear peak between 0.5 and 5 eV, but rises to 44 μm² per μm³ by 5 eV. The sphere's plasmon needs ε₁ near −3.5 and a small ε₂.", "From 5.00 eV to 6.06 eV, ε₁ is negative for one polarisation and positive for another, and that is the widest of several such stretches. But to count as hyperbolic it has to be larger in size than ε₂ in both, and no such range is 0.05 eV wide. Within that stretch it comes nearest at 5.32 eV, where ε is −1.6 + 8.5i along a, 1.9 + 8.9i along b and −0.78 + 8.5i along c.", "The remaining notes are on the crystal's structure and ground state.", "The crystal lies 49 meV per atom above another structure of this formula, one from Alexandria in space group I4/mmm."]}, "run_times": {"this_property": ["Our DFT code, r²SCAN single point with independent-particle optics (12 atoms, 280 k-points, 105 empty bands): 30 min on 4 vCPUs (AMD EPYC)."]}}